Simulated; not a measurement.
{"formula": "AcH(CN2)", "space_group": "Cmcm", "property": "spin–orbit splittings at the band edges", "method": {"name": "r²SCAN with spin–orbit coupling", "program": "dft", "known_error": "In our tests on 11 semiconductors with no atom heavier than tellurium, r²SCAN's split-off energies were typically 5% under the measured ones (in Carrier and Wei, arXiv:cond-mat/0403409), while its gaps are usually too narrow, and its spin splittings have had only one test against measurement (Sakano et al., arXiv:1205.3005)."}, "notes": ["The bands, and so the gap, were made self-consistent with spin–orbit coupling, with no atom moved.", "The crystal has an inversion, which with time reversal keeps every level twofold, so no band's spins are split.", "Coordinates of k are in the reciprocal axes of the conventional cell.", "The remaining notes are on the crystal's structure and ground state.", "Another structure of this formula may hold other molecules, as an isomer does, and then isn't a form of the same compound.", "The gap in r²SCAN is typically 20 to 30% too narrow, by our tests."], "structure": {"cell": {"a": 4.095, "b": 8.945, "c": 7.943}, "sites": [["Ac", "4c", 0, 0.2825, 0.25], ["C", "4a", 0, 0, 0], ["N", "8f", 0, 0.1296, 0.55], ["H", "4c", 0, 0.5824, 0.25]], "relaxed_in": "r²SCAN", "starting_structure": "a calculated one from the Alexandria database"}, "values": {"r²SCAN_gap_without_the_coupling_eV": 3.87, "r²SCAN_gap_with_the_coupling_eV": 3.79, "valence_top_at": "near k = (0.32, 1, 0.5)", "conduction_bottom_at": "near k = (0.23, 1, 0)", "valence_spin_splitting_meV": 0, "valence_spin_splitting_coefficient_α_eV_Å": 0, "conduction_spin_splitting_meV": 0, "conduction_spin_splitting_coefficient_α_eV_Å": 0}, "ground_state": {"method": "r²SCAN", "program": "dft", "energy_above_hull_meV_per_atom": 10, "magnetic_order": "none"}, "notes_on_the_results": {"notes": ["Without the coupling, neither edge is a threefold level that lies clear of the other bands, so no split-off energy is given.", "The remaining notes are on the crystal's structure and ground state.", "The crystal lies 10 meV per atom above another structure of this formula, one built by analogy with a form of LaCN₂Cl, in space group P2_1/m."]}, "run_times": {"this_property": ["r²SCAN+SOC single point with band energies (10 atoms, 81 k-points, with a search for the band edges over many further k-points): 59 s on 16 vCPUs (Intel Xeon)."]}}